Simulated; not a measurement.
{"formula": "Ca3Ag8Bi", "space_group": "R3m", "property": "relaxed structure and formation energy", "method": {"name": "r²SCAN", "program": "dft", "known_error": "On alloys and other crystals with few anions or none in our tests, it missed measured formation enthalpies by 0.05 eV per atom and volumes by 1.5% on average. Its competing phases and elements may have used any of our builds. Put on one zero, their energies agreed within 0.13 meV per atom in nine of ten, but about one magnetic run in fifty ended in another state."}, "notes": ["A learned potential took the relaxation's first steps, and DFT finished it. No distortion of lower symmetry was looked for, except any that an order of spins or orbitals brings, so the crystal may be unstable against one.", "The values with spin–orbit coupling rest on a further run, with no atom moved. All the others leave it out.", "The hull is built from a list of measured and predicted phases of these elements, in the same method. Most of those were relaxed by a learned potential and then loosely by DFT, which in a few left the potential's cell as it was.", "In our tests the cohesive energies of 22 transition metals missed by 0.4 eV per atom on average, and a compound carries its elements' errors in proportion.", "Without spin–orbit coupling, which lowers free atoms of Tl, Pb, Bi and Po, the cohesive energy is too high.", "The states at the Fermi level are averaged over about 0.1 eV.", "A label such as Ca1 counts that element's sites, in the structure's order.", "The formation energy is relative to fcc Ca, fcc Ag and rhombohedral Bi.", "Our list of phases has no other structure of this formula, so none was compared."], "values": {"formation_energy_eV_per_atom": -0.255, "energy_above_hull_meV_per_atom": 88, "cohesive_energy_eV_per_atom": 2.88, "band_gap_eV": 0.0, "states_at_fermi_level_per_eV_per_atom": 0.45, "unenhanced_sommerfeld_coefficient_mJ_per_K2_per_mol_of_atoms": 1.05, "density_g_per_cm3": 7.59, "volume_Å3_per_atom": 21.75, "magnetic_order": "none", "formation_energy_with_spin_orbit_eV_per_atom": -0.251, "band_gap_with_spin_orbit_eV": 0.0, "states_at_fermi_level_with_spin_orbit_per_eV_per_atom": 0.42, "dimensions_of_bonding": 3, "is_polar": true, "nearest_neighbours_Å": {"Ag–Ag": 2.8, "Ca–Ag": 3.2, "Ag–Bi": 3.31}, "neighbours": {"Ca1": "12 Ag (3 at 3.28, 3 at 3.29 and 6 at 3.46 Å), 3 Bi at 3.40 Å and 1 Ca at 3.64 Å", "Ca2": "12 Ag (6 at 3.27, 3 at 3.33 and 3 at 3.36 Å) and 4 Ca (3 at 3.57 and 1 at 3.64 Å)", "Ca3": "12 Ag (6 at 3.20, 3 at 3.36 and 3 at 3.49 Å), 1 Bi at 3.39 Å and 3 Ca at 3.57 Å", "Ag1": "6 Ag (3 at 2.89 and 3 at 2.93 Å), 3 Ca at 3.29 Å and 3 Bi at 3.31 Å [icosahedron]", "Ag2": "6 Ag (3 at 2.82 and 3 at 2.83 Å) and 6 Ca (3 at 3.33 and 3 at 3.36 Å) [icosahedron]", "Ag3": "6 Ag at 2.80 to 2.89 Å, 5 Ca (2 at 3.27, 2 at 3.46 and 1 at 3.49 Å) and 1 Bi at 3.36 Å [icosahedron]", "Ag4": "6 Ag at 2.80 to 2.93 Å, 4 Ca (2 at 3.20, 1 at 3.28 and 1 at 3.36 Å) and 2 Bi at 3.41 Å [icosahedron]", "Bi": "12 Ag (3 at 3.31, 3 at 3.36 and 6 at 3.41 Å) and 4 Ca (1 at 3.39 and 3 at 3.40 Å)"}, "lowest_mixture_of_other_formulas": [{"formula": "Ca2Ag7", "space_group": "Cmcm", "share_of_atoms": 0.562, "formation_energy_eV_per_atom": -0.218, "structure_is_from": "the Materials Project"}, {"formula": "Ag", "share_of_atoms": 0.229}, {"formula": "Ca3Bi2", "space_group": "Pnma", "share_of_atoms": 0.208, "formation_energy_eV_per_atom": -1.056, "structure_is_from": "our own calculations"}], "energy_above_that_mixture_meV_per_atom": 88}, "structure": {"cell": {"a": 5.655, "c": 28.267}, "sites": [["Ca", "3a", 0, 0, 0], ["Ca", "3a", 0, 0, 0.1287], ["Ca", "3a", 0, 0, 0.5135], ["Ag", "3a", 0, 0, 0.3193], ["Ag", "3a", 0, 0, 0.8184], ["Ag", "9b", 0.1652, 0.8348, 0.4039], ["Ag", "9b", 0.1684, 0.8316, 0.8996], ["Bi", "3a", 0, 0, 0.6335]], "relaxed_in": "r²SCAN", "before_relaxation": {"source": "a calculated one from the Alexandria database", "space_group": "R3m", "cell": {"a": 5.697, "c": 28.678}, "sites": [["Ca", "3a", 0, 0, 0], ["Ca", "3a", 0, 0, 0.1285], ["Ca", "3a", 0, 0, 0.5136], ["Ag", "3a", 0, 0, 0.3189], ["Ag", "3a", 0, 0, 0.8183], ["Ag", "9b", 0.1654, 0.8346, 0.4033], ["Ag", "9b", 0.1682, 0.8318, 0.8997], ["Bi", "3a", 0, 0, 0.6332]]}}, "notes_on_the_results": {"notes": ["No lower state came from starting with parallel or opposed spins."]}, "run_times": {"relaxation_and_ground_state": ["The learned potential PET-MAD, first guess at the structure, which DFT may not use (12 atoms): 10 s on 4 vCPUs (Intel Xeon).", "r²SCAN single point, 9 runs (12 atoms): from 20 s (32 k-points, spin-polarised) to 49 s (392 k-points) on 4 vCPUs (Intel Xeon), summing to 5.7 min.", "r²SCAN single point, 2 runs (24 atoms, 98 k-points, spin-polarised, light settings): 30 to 38 s each on 16 vCPUs (Intel Xeon).", "r²SCAN relaxation (12 atoms, 196 k-points, 4 steps): 9 s on 16 vCPUs (AMD EPYC).", "r²SCAN single point with band energies (12 atoms, 196 k-points, bands at 98 k-points): 24 s on 16 vCPUs (Intel Xeon).", "r²SCAN single point with density of states (12 atoms, 75 k-points, 600-point k-mesh for the density of states): 18 s on 16 vCPUs (Intel Xeon).", "r²SCAN+SOC single point with density of states (12 atoms, 75 k-points, 600-point k-mesh for the density of states): 65 s on 16 vCPUs (Intel Xeon).", "Together these used 73 vCPU-minutes."]}}